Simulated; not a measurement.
{"formula": "Co3Pt12Cu", "space_group": "P4/mmm", "property": "Bader charges", "method": {"name": "r²SCAN, with Bader's analysis of the density", "program": "our DFT code", "known_error": "In our tests on over 100 crystals, our DFT code's and VASP's mean charges of an element differed by 0.01 e in the median, and by about 0.3 e at most, in perchlorates, where our DFT code's match a calculation with all the electrons."}, "notes": ["Sites are numbered by element in the order of the structure's list, and are given only where an element's atoms differ by 0.05 e or more.", "A Bader charge is not an oxidation state: in a salt it's usually smaller, and in an alloy it also counts how the atoms share the space.", "Our own script averages the atoms' charges, and gives any maximum of the density on a bond between two like atoms of a non-metal or metalloid to those atoms.", "Electrons between the atoms, as in an electride, count as an atom's unless the density has a maximum there.", "The values leave out spin–orbit coupling.", "The remaining notes are on the crystal's structure and ground state.", "r²SCAN can give a metal moments that are too large, or that the real one lacks, and can choose the wrong order."], "caution": "The crystal's structure or ground state is in some doubt; see the notes after the results.", "structure": {"cell": {"a": 3.871, "c": 15.455}, "sites": [["Co", "1a", 0, 0, 0], ["Co", "2g", 0, 0, 0.2512], ["Pt", "1c", 0.5, 0.5, 0], ["Pt", "1d", 0.5, 0.5, 0.5], ["Pt", "2h", 0.5, 0.5, 0.2501], ["Pt", "4i", 0, 0.5, 0.1252], ["Pt", "4i", 0, 0.5, 0.3747], ["Cu", "1b", 0, 0, 0.5]], "relaxed_in": "r²SCAN", "starting_structure": "a calculated one from the Alexandria database"}, "values": {"mean_charges_e": {"Co": 0.79, "Pt": -0.24, "Cu": 0.49}, "charges_of_unlike_sites_e": {"Pt1": -0.26, "Pt2": -0.18, "Pt3": -0.25, "Pt4": -0.26, "Pt5": -0.22}, "mean_basin_volumes_Å3": {"Co": 9.7, "Pt": 16.0, "Cu": 9.9}}, "ground_state": {"method": "r²SCAN", "program": "our DFT code", "energy_above_hull_meV_per_atom": 0, "magnetic_order": "ferromagnetic", "kind_of_order_is_decided_in_this_method": false}, "notes_on_the_results": {"notes": ["The remaining notes are on the crystal's structure and ground state.", "The magnetic order is undecided, since the lowest states are too close to rank with confidence."]}, "run_times": {"this_property": ["Our DFT code, r²SCAN single point with Bader charges (16 atoms, 1,152 k-points, spin-polarised): 2.9 min on 16 vCPUs (Intel Xeon)."]}}